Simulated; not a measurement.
{"formula": "NaGaGeTe3", "space_group": "Cmcm", "property": "optical response and colour of a metal", "method": {"name": "r²SCAN+rVV10", "program": "dft", "known_error": "In our tests on 21 metals, its reflectance near 633 nm missed the measured one by 4 percentage points in the median, but by 19 to 28 in copper, TiN and AuAl₂, and in an earlier test by 38 in VN."}, "notes": ["The spectrum is that of independent particles, without local fields or spin–orbit coupling. The free electrons' damping isn't calculated, but taken as 0.1 eV. The transitions between bands are smeared by 0.1 eV, and their lifetimes, which would smooth peaks and dips, are left out.", "A reflectance is a flat surface's at normal incidence, and the colour is that of its mirror reflection in daylight. They and ε are means over polarisations. The film is free-standing and has that mean ε, and the sunlight is AM1.5G. The sphere is far smaller than the wavelength, and a value for a range is a mean over photon energy. The dip is the lowest clear local minimum from 390 to 750 nm, and its place is only rough."], "caution": "Some of these results are doubtful; see the notes after them.", "structure": {"cell": {"a": 4.256, "b": 14.442, "c": 11.242}, "sites": [["Na", "4c", 0, 0.2413, 0.25], ["Ga", "4c", 0, 0.5398, 0.25], ["Ge", "4a", 0, 0, 0], ["Te", "4c", 0, 0.925, 0.25], ["Te", "8f", 0, 0.3611, 0.5593]], "relaxed_in": "r²SCAN+rVV10", "starting_structure": "a calculated one from the Open Quantum Materials Database"}, "values": {"unscreened_plasma_energy_of_free_electrons_eV": null, "polarisation_of_plasmon_and_onset": "none, as they are those of the mean ε", "lowest_plasmon_eV": null, "interband_onset_eV": 0.54, "reflectance_percent": {"450 nm": 43, "550 nm": 47, "633 nm": 43, "650 nm": 42}, "permittivity_at_633_nm": {"ε1": 20, "ε2": 6.9}, "dip_in_reflectance": {"wavelength_nm": 480, "reflectance_percent": 42}, "interband_ε2": {"0.5 eV": 0.58, "0.75 eV": 3.4, "1 eV": 2.6, "1.25 eV": 2.4, "1.5 eV": 2.4, "2 eV": 7.6, "3 eV": 18, "5 eV": 8.8}, "colour_CIELAB": {"L*": 73, "a*": -2, "b*": 2, "C*": 3}, "sunlight_absorbed_by_an_opaque_piece_percent": 60, "daylight_through_a_10_nm_film_percent": 27, "width_of_hyperbolic_range_eV": 0.0, "absorption_of_a_small_sphere_in_water_um2_per_um3": {"400 to 700 nm": 6.2, "700 to 1350 nm": 0.87}, "mean_interband_ε2_from_800_to_2500_nm": 2.5}, "ground_state": {"method": "r²SCAN+rVV10", "program": "dft", "energy_above_hull_meV_per_atom": 60, "magnetic_order": "none"}, "notes_on_the_results": {"notes": ["In this method it is a semimetal, whose few free carriers depend on how the Fermi level is smeared. Their plasma energy comes out about 0.7 eV (0.6 along a, 0.3 along b and 0.9 along c), which is too rough to count as a value, and the plasmon gets none either.", "Up to 8 eV, the mean ε₂ of the transitions between bands has local peaks of 3.6 at 0.8 eV, 17 at 2.3 eV and 19 at 3.1 eV. It first reaches 1 at 0.54 eV.", "At 633 nm, by axis, ε is 26 + 3.0i along a, 16 + 0.82i along b and 17 + 17i along c. Depending on the polarisation, it reflects 45% along a, 36% along b and 47% along c, a contrast of 11 points.", "The absorption of a small sphere of it in water has no strong, clear peak between 0.5 and 5 eV, but rises to 62 μm² per μm³ by 5 eV. The sphere's plasmon needs ε₁ near −3.5 and a small ε₂.", "From 3.88 eV to 4.31 eV, ε₁ is negative for one polarisation and positive for another, and that is the widest of several such stretches. But to count as hyperbolic it has to be larger in size than ε₂ in both, and no such range is 0.05 eV wide. Within that stretch it comes nearest at 4.16 eV, where ε is −4.0 + 13i along a, −2.3 + 18i along b and 1.3 + 11i along c.", "The remaining notes are on the crystal's structure and ground state.", "The ground state's bands, in r²SCAN+rVV10, touch or overlap only slightly, and that functional can close a real gap."]}, "run_times": {"this_property": ["r²SCAN+rVV10 single point with independent-particle optics (12 atoms, 160 k-points, 40-point k-mesh for the optics, 179 bands, k·p interpolation between the k-points): 90 s on 16 vCPUs (AMD EPYC)."]}}